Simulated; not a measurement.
{"formula": "Rb2CuCl4", "space_group": "Cmce", "property": "the elastic constants, and the bulk, shear and Young's moduli", "method": {"name": "small strains, starting from the crystal as relaxed in LAK", "program": "VASP 6.6.1", "run_in": "LAK", "as_run": ["VASP strained the relaxed crystal, in LAK."], "in_general": "The cell is strained slightly along each independent direction, its atoms are relaxed, and the elastic constants are read from the stresses, in the ground state's own method and magnetic order. The moduli are Hill's means for a dense polycrystal at 0 K. They say how a perfect crystal gives at first, and nothing of when it yields or breaks. Our DFT code, VASP or ABINIT gives the forces and stresses, and our own scripts fit the constants to them. Outside our DFT code they also relax the atoms, and they correct VASP's stress for its cutoff."}, "notes": ["VASP strained the relaxed crystal, in LAK."], "structure": {"cell": {"a": 15.615, "b": 7.166, "c": 7.163}, "sites": [["Rb", "8d", 0.3604, 0, 0], ["Cu", "4a", 0, 0, 0], ["Cl", "8d", 0.1532, 0, 0], ["Cl", "8f", 0, 0.2254, 0.2251]], "relaxed_in": "LAK", "starting_structure": "a measured one from the Crystallography Open Database"}, "values": {"bulk_modulus_in_GPa": 21, "shear_modulus_in_GPa": 8, "Young's_modulus_in_GPa": 22}, "notes_on_the_results": {"notes": ["Elastic constants in GPa (atoms relaxed under strains of about 1%, x along a and y in the plane of a and b): C₁₁ = 47.5, C₁₂ = 13.9, C₁₃ = 14.6, C₂₂ = 29.9, C₂₃ = 11.3, C₃₃ = 32.7, C₄₄ = 14.3, C₅₅ = 4.5, C₆₆ = 4.3.", "A polycrystal, by Hill's mean: bulk modulus 20.5 GPa, shear modulus 8.2 GPa, Young's modulus 21.7 GPa, Poisson's ratio 0.32."]}, "run_times": {"this_calculation": ["The learned potential PET-OMat, finite-difference Hessian to precondition DFT's relaxation, 7 runs (14 atoms): 8 to 9 s each on 4 vCPUs (AMD EPYC), summing to 62 s.", "VASP, LAK relaxation in a fixed cell for the elastic constants, 7 runs (14 atoms, 48 k-points, spin-polarised): from 11 min (3 steps) to 25 min (5 steps) on 16 vCPUs, summing to 1.9 h.", "Together these used 30 vCPU-hours."]}}